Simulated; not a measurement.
{"formula": "MnHfF6", "space_group": "Fm-3m", "property": "relaxed structure and formation energy", "method": {"name": "r²SCAN+U (U = 1.7 eV on Mn)", "program": "dft", "known_error": "On oxides and halides with a U in our tests, it missed measured formation enthalpies by 0.03 eV per atom and volumes by 1% on average. Its competing phases and elements may have used any of our builds. Put on one zero, their energies agreed within 0.13 meV per atom in nine of ten, but about one magnetic run in fifty ended in another state."}, "notes": ["A learned potential took the relaxation's first steps, and DFT finished it. No distortion of lower symmetry was looked for, except any that an order of spins or orbitals brings, so the crystal may be unstable against one.", "The values with spin–orbit coupling rest on a further run, with no atom moved and the spins started along c. All the others leave it out.", "The hull is built from a list of measured and predicted phases of these elements, in the same method. Most of those were relaxed by a learned potential and then loosely by DFT, which in a few left the potential's cell as it was.", "The energies of the metals with a U, and of O₂, F₂ and Cl₂, each have a shift that is fitted to measured formation enthalpies.", "In our tests on fluorides of Cr and Co, the method favoured the metal's higher valence by about 0.2 eV per metal atom, which bears on the energy above the hull.", "The formation energy is relative to Mn's fitted energy, hcp Hf and F₂'s fitted energy.", "Our list of phases has no other structure of this formula, so none was compared.", "The relaxed crystal is itself among the listed phases, one from the Materials Project.", "Its gap is called direct or indirect in the zone of the magnetic cell, which is twice as large as the crystal's primitive cell and folds its bands.", "In our tests on five chlorides and bromides, the gap in r²SCAN with a U was up to 1.5 eV too narrow. We have tested no fluoride, whose gap may be several eV too narrow.", "r²SCAN+U can choose the wrong magnetic order, or give one to a crystal that really has none."], "values": {"formation_energy_eV_per_atom": -3.666, "energy_above_hull_meV_per_atom": 0, "band_gap_eV": 5.16, "gap_is_direct": false, "least_direct_gap_eV": 5.19, "density_g_per_cm3": 4.15, "volume_Å3_per_atom": 17.38, "magnetic_order": "antiferromagnetic", "kind_of_order_is_decided_in_this_method": true, "net_moment_μB_per_formula_unit": 0.0, "formation_energy_with_spin_orbit_eV_per_atom": -3.663, "band_gap_with_spin_orbit_eV": 5.15, "dimensions_of_bonding": 3, "is_polar": false, "nearest_neighbours_Å": {"Hf–F": 2.0, "Mn–F": 2.11}, "neighbours": {"Mn": "6 F at 2.11 Å [MnF₆ octahedron]", "Hf": "6 F at 2.00 Å [HfF₆ octahedron]", "F": "1 Hf at 2.00 Å and 1 Mn at 2.11 Å (Hf–F–Mn 180°)"}, "lowest_mixture_of_other_formulas": [{"formula": "HfF4", "space_group": "P4_2/m", "share_of_atoms": 0.625, "formation_energy_eV_per_atom": -4.093, "structure_is_by_analogy": true}, {"formula": "MnF2", "space_group": "P4_2/mnm", "share_of_atoms": 0.375, "formation_energy_eV_per_atom": -2.953, "structure_is_from": "the Materials Project"}], "energy_above_that_mixture_meV_per_atom": 0}, "measured": ["Measured: density 4.25 g/cm³ (X-ray density, X-ray powder diffraction)."], "structure": {"cell": {"a": 8.224}, "sites": [["Mn", "4a", 0, 0, 0], ["Hf", "4b", 0.5, 0.5, 0.5], ["F", "24e", 0.2567, 0, 0]], "relaxed_in": "r²SCAN+U (U = 1.7 eV on Mn)", "before_relaxation": {"source": "a calculated one from the Materials Project", "space_group": "Fm-3m", "cell": {"a": 8.178}, "sites": [["Mn", "4a", 0, 0, 0], ["Hf", "4b", 0.5, 0.5, 0.5], ["F", "24e", 0.2568, 0, 0]]}}, "notes_on_the_results": {"notes": ["The lowest orders that were compared lie within 1 meV per magnetic atom of each other, so in this method the crystal would order only below about 10 K, if at all, unless other pairs of spins couple more strongly.", "Through its 6 F, Mn shares corners with 6 Hf. Through its 6 F, Hf shares corners with 6 Mn.", "The HfF₄ in the mixture lies 6 meV per atom below a measured form, which is in space group C2/c (COD 1539700).", "Occupations of the d shells' natural orbitals, out of 1 for each spin, with U = 1.7 eV on Mn: Mn, majority 1.00 × 3, 0.99 × 2 and minority 0.06 × 2, 0.02 × 3."]}, "run_times": {"relaxation_and_ground_state": ["r²SCAN+U single point, 6 runs (spin-polarised): from 6 s (8 atoms, 7×7×7 k-mesh) to 16 s (8 atoms, 8×8×8 k-mesh) on 4 vCPUs, summing to 55 s.", "r²SCAN+U single point (16 atoms, 256 k-points, spin-polarised): 11 s on 16 vCPUs (AMD EPYC).", "r²SCAN+U relaxation (8 atoms, 4×4×4 k-mesh, spin-polarised, 5 steps): 7 s on 4 vCPUs (AMD EPYC).", "r²SCAN+U single point with band energies (16 atoms, 256 k-points, bands at 39 k-points, spin-polarised): 13 s on 16 vCPUs (AMD EPYC).", "r²SCAN+U single point with band energies (16 atoms, 256 k-points, bands at 19 k-points, spin-polarised): 38 s on 4 vCPUs (Intel Xeon 6975P-C).", "r²SCAN+U single point with band energies (16 atoms, 25 k-points, bands at 8 k-points, spin-polarised): 18 s on 4 vCPUs (AMD EPYC).", "r²SCAN+U+SOC single point with band energies (16 atoms, 25 k-points, bands at 8 k-points): 2.7 min on 4 vCPUs (Intel Xeon Platinum 8488C).", "Together these used 25 vCPU-minutes."]}}